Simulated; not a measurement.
{"step": "H2* → 2 H*", "covered_by": "H*, 12 in the cell, or 10.3 a nm²", "face": "Al₃Sc(111)", "about": "Part of a network of reactions for the thermal atomic layer deposition of Al3Sc on itself. The slab was cut from the crystal at rev-vdW-DF2's lattice (a = 4.094 Å), and is 7.3 Å thick, with its lowest 50% of atoms held and Al and Sc outermost. In rev-vdW-DF2 it had the lowest surface energy of 9 endings of 5 low-index faces that aren't polar, each in its smallest cell, at chemical potentials midway between those of the film's equilibria with its two neighbouring solids. In rev-vdW-DF2's tests of this slab with Cl, CO and an adatom, a finer k-mesh than the energies' moved an energy of adsorption by up to 0.03 eV (2.3%), a wider cell (where the site was the same) by 0.04 eV (2.8%), and more held layers by 0.11 eV (7.6%), where the percentages are of those energies' mean size.", "method": "Plane-wave PAW DFT in our DFT code. rev-vdW-DF2 made the structures and vibrations, from starts that learned potentials proposed, and r²SCAN+rVV10, optB88-vdW and RPBE are single points on those structures. optB88-vdW is close kin to rev-vdW-DF2, so their agreement shows little. RPBE has no dispersion, so it binds large fragments too weakly, to the slab and to each other. A star marks what is adsorbed. Energies are electronic, with no zero-point energy unless they say so. PET-MAD ran with D3 dispersion. The slab is Al48Sc16, with its lowest 32 atoms held, in a cell of 1.16 nm² by 22.5 Å, with a dipole correction. Its k-mesh is 2×2 shifted for structures and 3×3 shifted for energies, which are extrapolated from a Gaussian smearing of 0.2 eV. Each energy had a search for lower electronic states. rev-vdW-DF2's also tested for a magnet, and the other methods have spin only where it found one. In a bond or a structure the slab's atoms are marked (s) and the layer's (l), and z is from the slab's highest atom under the layer alone. Atoms count as bonded within 1.22 times the sum of their covalent radii plus 0.1 Å, and hollows of different stacking aren't told apart. Wavenumbers are with the slab held still, so by the reduced mass the stretch of a bond to one of its atoms is too low, by up to about half where that atom is much the lighter. The layer is held still too, so the stretch of a heavy atom's bond to one of its light atoms can be several times too low. The layer's copies are spectators, and whatever the equation names is added to them. Every structure has that same count, which stay whole on the slab but are arranged anew, and its energy is taken against the layer alone, as its own search arranged it, which needn't be the lowest way. What is added can squeeze the spectators into the rest of a small cell, which can cost more than on a wide face at this coverage. Only a metal atom that is added, bare or in a complex, may bond to spectators, and not if one of its ligands is their like. Any other bond to one counts as another species, and so as another step. Whether such a layer would form, or last at a process's temperature, isn't tested here. Each reactant and product is at its lowest found, in a cell of its own with the whole layer. But H2* was sought by landing the free molecule, so a lower form may lie behind a barrier. A path may pass through such a form, and the values still count from the given one.", "the_layer_alone_in_rev-vdW-DF2": {"copies_by_their_bonds": {"H to 2 Al and 1 Sc": 12}}, "search": "The learned potential PET-MAD began 18 scans and 40 guesses with the bonds half made, tried tops in 160 further arrangements of the spectators, and refined the lowest. DFT tried 3 of its lowest paths, and a lower one may exist. Moves between sites, of the spectators too, are taken to be faster than the step.", "known_errors": ["Against 15 barriers of small molecules on Ru, Rh, Ir and NiAl, derived from measurements (three are those of functionals that match molecular beams, one of them RPBE), the mean absolute error was 0.41 eV (46% of the mean size) in rev-vdW-DF2, 0.50 (55%) in r²SCAN+rVV10, 0.35 (39%) in optB88-vdW and 0.16 (18%) in RPBE. On average rev-vdW-DF2 put the 7 from the gas 0.56 eV (77%) too low, the 5 splittings on the surface 0.29 eV (31%) too low and the 3 recombinations 0.28 eV (22%) too high. In rev-vdW-DF2, 29 differences between them of over 0.2 eV (0.87 on average) were 58% off, and 86% had the right sign. So rev-vdW-DF2 missed our pass mark (0.2 eV and 25%, with differences under 50% off and 85% right in sign). RPBE met it. Trends between faces are barely tested. No measured case had a halogen, a precursor or a large ligand, or was on Mo or a silicide.", "That check is of clean faces. Among spectators only two values were checked, water's binding among O on Ru and CO's barrier to burning among O on Rh (with 0.44 of a layer, against the measured 0.5), and the mean absolute error was 0.18 eV (20% of the mean size) in rev-vdW-DF2, 0.33 (37%) in r²SCAN+rVV10, 0.18 (21%) in optB88-vdW and 0.27 (30%) in RPBE. These are too few for a pass.", "A lower arrangement may exist. A fragment that is no step's reactant has seldom had such a start.", "Of 161 random states and tops on covered faces, a search twice as long from another seed found one lower by over 0.1 eV for 29 (18%), by 1.12 eV at most, and only a higher one for 25. It found one for 1 of the 2 that had none.", "In 14 random cases with no spin in the narrower cells, VASP's r²SCAN+rVV10 gave the saddles' heights over their two ends within 0.008 eV of this program's on average (1.0% of their mean size), and 0.04 eV at worst."], "outcome": "The top is a saddle that was converged on DFT's forces, with a negative curvature along its mode. DFT relaxations from its two sides gave the structures before and after it. Those could stop at 0.05 eV/Å, so either may be a shelf and no true minimum.", "top_above_the_reactants_eV": {"covered": {"rev-vdW-DF2": 0.74, "r²SCAN+rVV10": 0.77, "optB88-vdW": 0.75, "RPBE": 0.85, "range": "0.11 eV, 14% of their mean size (0.03 eV without RPBE)"}, "clean": {"rev-vdW-DF2": 0.46, "r²SCAN+rVV10": 0.43, "optB88-vdW": 0.5, "RPBE": 0.52}}, "top_above_the_free_molecule_eV": {"covered": {"rev-vdW-DF2": 0.61, "r²SCAN+rVV10": 0.65, "optB88-vdW": 0.59, "RPBE": 0.91, "range": "0.32 eV, 46% of their mean size (0.06 eV without RPBE)", "signs": "agree"}, "clean": {"rev-vdW-DF2": 0.19, "r²SCAN+rVV10": 0.13, "optB88-vdW": 0.23, "RPBE": 0.43}}, "top_above_the_products_eV": {"covered": {"rev-vdW-DF2": 0.82, "r²SCAN+rVV10": 0.84, "optB88-vdW": 0.9, "RPBE": 0.77, "range": "0.13 eV, 16% of their mean size (0.08 eV without RPBE)"}, "clean": {"rev-vdW-DF2": 1.05, "r²SCAN+rVV10": 1.14, "optB88-vdW": 1.1, "RPBE": 1.03}}, "reaction_energy_eV": {"covered": {"rev-vdW-DF2": -0.07, "r²SCAN+rVV10": -0.07, "optB88-vdW": -0.15, "RPBE": 0.07, "range": "0.22 eV, of values near zero (0.08 eV without RPBE)", "signs": "differ, but only by RPBE's"}, "clean": {"rev-vdW-DF2": -0.59, "r²SCAN+rVV10": -0.71, "optB88-vdW": -0.6, "RPBE": -0.52}}, "rise_of_the_top_from_the_clean_face_eV": {"rev-vdW-DF2": 0.43, "r²SCAN+rVV10": 0.51, "optB88-vdW": 0.36, "RPBE": 0.48, "range": "0.15 eV, 34% of their mean size (0.15 eV without RPBE)", "signs": "agree"}, "rates": {"about": "By transition-state theory, at kT/h over the highest in free energy of the top and the two sides, with no tunnelling, diffusion or count of equivalent paths. Where two fragments meet, a constant is per site, and is to be multiplied by both coverages. The adsorbate's atoms vibrate harmonically on a rigid slab, with imaginary modes and those under 50 cm⁻¹ raised to that, which understates the entropy of what is loosely bound. They leave out the layer's own vibrations and the entropy of its arrangements.", "°C": [200, 300, 400], "forward": {"rev-vdW-DF2_zero_point_change_to_the_top_eV": -0.12, "rev-vdW-DF2_prefactor_over_the_top_at_300_°C_per_s": "2.8e+12", "log10_rate_constant_per_s": {"rev-vdW-DF2": [5.8, 6.9, 7.7], "r²SCAN+rVV10": [5.5, 6.7, 7.5], "optB88-vdW": [5.7, 6.9, 7.7], "RPBE": [4.7, 6.0, 7.0], "range": [1.1, 0.9, 0.7], "range_without_RPBE": [0.3, 0.2, 0.2]}}, "backward": {"rev-vdW-DF2_zero_point_change_to_the_top_eV": -0.04, "rev-vdW-DF2_prefactor_over_the_top_at_300_°C_per_s": "1.1e+13", "log10_rate_constant_per_s": {"rev-vdW-DF2": [4.7, 6.2, 7.3], "r²SCAN+rVV10": [4.4, 6.0, 7.1], "optB88-vdW": [3.8, 5.5, 6.7], "RPBE": [5.2, 6.6, 7.6], "range": [1.4, 1.1, 0.9], "range_without_RPBE": [0.9, 0.7, 0.6]}}, "from_the_gas": {"about": "Of an ideal gas that is trapped at every collision, and then either leaves or takes this step, on 15 sites a nm². It assumes a free way to where the path begins, which may be a ready hole in the layer, so the real chance may be orders of magnitude lower.", "collisions_per_site_and_s_at_10_Pa": [57000.0, 52000.0, 48000.0], "log10_chance_per_collision_if_the_way_in_is_free": {"rev-vdW-DF2": [-8.0, -6.9, -6.2], "r²SCAN+rVV10": [-8.4, -7.2, -6.4], "optB88-vdW": [-7.8, -6.7, -6.0], "RPBE": [-11.2, -9.6, -8.4], "range": [3.4, 2.9, 2.4], "range_without_RPBE": [0.6, 0.5, 0.4]}}}, "in_rev-vdW-DF2": {"apart": {"H2*": "H to 1 Sc (×2)", "H*": "H to 2 Al and 1 Sc"}, "along_the_path": {"before": {"eV_against_the_top_on_the_structures_mesh": -0.74, "parting_H1–H2_Å": 0.78, "bonded": "H to 1 Sc (×2)"}, "top": {"eV_against_the_top_on_the_structures_mesh": 0.0, "parting_H1–H2_Å": 1.09, "bonded": "H to 1 Al and 1 Sc (×2)"}, "after": {"eV_against_the_top_on_the_structures_mesh": -0.57, "parting_H1–H2_Å": 2.27, "bonded": "H to 1 Al and 1 Sc (×2)"}}, "at_the_top": {"bonds_to_the_slab_Å": {"H1–Sc(s)": [2.0], "H1–Al(s)": [2.02], "H2–Sc(s)": [1.98], "H2–Al(s)": [2.02]}, "bader_charge_e": -0.74, "bader_charges_e": {"H1": -0.36, "H2": -0.38}, "work_function_eV": {"the_layer_alone": 4.08, "with_it": 4.19}, "wavenumbers_cm-1": "1130i 452 666 716 1128 1338", "to_the_nearest_spectators_Å": ["H1–H(l) 2.58", "H2–H(l) 2.65", "H2–H(l) 2.66"], "structure_Å": "H1 0.00 0.00 1.37; H2 0.55 -0.95 1.39; Sc(s) -0.88 -1.20 0.04; Al(s) 0.36 1.40 -0.05; Al(s) 1.99 -1.37 0.04; H(l) -2.52 -0.41 1.01; H(l) 3.18 -1.15 1.25; H(l) -1.03 -3.05 0.99"}}, "run_times": ["a search for a fragment's layers with the learned potential PET-MAD (91 atoms): 872 s on 16 vCPUs (AMD EPYC).", "anneals by molecular dynamics, and relaxations with a learned potential, and not DFT (76 atoms): 127 s on one shared H100.", "relaxations with a learned potential, and not DFT (76 atoms): 1 s on one shared H100.", "rev-vdW-DF2 relaxation of a slab in our DFT code, 4 runs (76 atoms): 28 to 53 s each on 16 vCPUs (AMD EPYC).", "rev-vdW-DF2 single point on a slab in our DFT code, with a search for lower electronic states, 3 runs (76 to 78 atoms): 15 to 190 s each on 16 vCPUs (AMD EPYC).", "a search for a fragment's poses with the learned potential PET-MAD (66 atoms): 168 s on 16 vCPUs (AMD EPYC).", "a search for a step's saddles with the learned potential PET-MAD, 2 runs (66 to 78 atoms): 985 to 1,771 s each on 16 vCPUs (AMD EPYC).", "a search for a fragment's poses among spectators with the learned potential PET-MAD (78 atoms): 172 s on 16 vCPUs (AMD EPYC).", "rev-vdW-DF2 search for a saddle and its ends in our DFT code, with the learned potential PET-MAD choosing the steps (78 atoms): 479 s on 16 vCPUs (AMD EPYC).", "r²SCAN+rVV10 single point on a slab in our DFT code, with a search for lower electronic states, 2 runs (76 to 78 atoms): 84 to 135 s each on 16 vCPUs (AMD EPYC, Intel Xeon).", "optB88-vdW single point on a slab in our DFT code, with a search for lower electronic states, 2 runs (76 to 78 atoms): 23 to 40 s each on 16 vCPUs (AMD EPYC).", "RPBE single point on a slab in our DFT code, with a search for lower electronic states, 2 runs (76 to 78 atoms): 21 to 24 s each on 16 vCPUs (AMD EPYC).", "rev-vdW-DF2 force constants of an adsorbate by finite differences in our DFT code (78 atoms): 92 s on 16 vCPUs (AMD EPYC)."]}